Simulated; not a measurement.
{"formula": "YAg2O4", "space_group": "C2/c", "property": "electronic permittivity and Born charges", "method": {"name": "HSE06 perturbation theory, with the ions held, on the structure from r²SCAN, in its magnetic order", "program": "dft", "known_error": "In our tests of HSE06 on 15 magnetic insulators, beside four in which it gave no value or didn't finish, the electronic permittivity was typically 6% from the measured one, and no crystal's mean error was much over 10%, except in two compounds of Eu, whose values were 20 and 51% too high, but no tested crystal had a moment on a 4d or 5d metal."}, "notes": ["The indices and the reflectance, at normal incidence, hold well below the gap and above the vibrations, and the polarisability is by Clausius and Mossotti's relation. A single permittivity is a mean over directions, and the single index and the reflectance follow from the mean electronic permittivity. The principal indices are listed lowest first, and the birefringence is their spread.", "Tensors have x along a and y in the plane of a and b, and a Born tensor is that of the atom at its site's listed position, with a row for each direction of the field. An element's sites are numbered in the structure's order.", "The structure's stability wasn't tested in HSE06.", "The remaining notes are on the crystal's structure and ground state.", "r²SCAN can choose the wrong magnetic order, or give one to a crystal that really has none."], "caution": "Some of these results are doubtful; see the notes after them.", "structure": {"cell": {"a": 8.176, "b": 10.045, "c": 5.866, "beta": 133.07}, "sites": [["Ag", "4a", 0, 0, 0], ["Ag", "4c", 0.25, 0.25, 0], ["Y", "4e", 0, 0.3751, 0.25], ["O", "8f", 0.1686, 0.1838, 0.2335], ["O", "8f", 0.1842, 0.4288, 0.0798]], "relaxed_in": "r²SCAN", "starting_structure": "a calculated one from the Open Quantum Materials Database"}, "values": {"electronic_permittivity": 7.16, "refractive_index": 2.68, "principal_refractive_indices": [2.527, 2.643, 2.846], "birefringence": 0.319, "reflectance_below_the_gap": 0.208, "electronic_polarisability_Å3_per_formula_unit": 14.1, "electronic_permittivity_tensor": [[6.56, 0, -0.27], [0, 8.1, 0], [-0.27, 0, 6.81]], "born_charges_e": [{"site": "Ag1", "mean": 2.11, "tensor": [[1.36, 0.66, 0.84], [0.02, 2.49, -0.21], [0.73, -0.12, 2.48]]}, {"site": "Ag2", "mean": 2.1, "tensor": [[2.66, -0.34, -1.25], [-0.07, 2.48, -0.53], [-1.38, 0.5, 1.16]]}, {"site": "Y", "mean": 4.15, "tensor": [[4.4, 0, -0.38], [0, 3.89, 0], [0.06, 0, 4.18]]}, {"site": "O1", "mean": -2.11, "tensor": [[-2.24, -0.53, 0.61], [-0.29, -1.97, 0.18], [0.34, 0.05, -2.12]]}, {"site": "O2", "mean": -2.07, "tensor": [[-1.97, 0.39, -0.21], [0.37, -2.46, -0.08], [-0.04, -0.69, -1.79]]}]}, "ground_state": {"method": "r²SCAN", "program": "dft", "energy_above_hull_meV_per_atom": 0, "magnetic_order": "antiferromagnetic"}, "notes_on_the_results": {"notes": ["Where the gap without exact exchange is narrow or closed, as it is here, HSE06's electronic permittivity can be far off.", "The remaining notes are on the crystal's structure and ground state.", "Without a U, the gap in r²SCAN of a compound with moments on an open d shell can be several times too narrow."]}, "run_times": {"this_property": ["HSE06 single point (28 atoms, 36 k-points, spin-polarised): 75 s on 16 vCPUs (Intel Xeon).", "HSE06 DFPT permittivity and Born charges with their ground state (28 atoms, 36 k-points, further k-points of its own for the field's response, spin-polarised): 35 min on 32 vCPUs (Intel Xeon).", "Together these used 19 vCPU-hours."]}}